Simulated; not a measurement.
{"formula": "U2SbO2", "space_group": "I4/mmm", "property": "optical response and colour of a metal", "method": {"name": "r²SCAN", "program": "dft", "known_error": "In our tests on 21 metals, its reflectance near 633 nm missed the measured one by 4 percentage points in the median, but by 19 to 28 in copper, TiN and AuAl₂, and in an earlier test by 38 in VN."}, "notes": ["The spectrum is that of independent particles, without local fields or spin–orbit coupling. The free electrons' damping isn't calculated, but taken as 0.1 eV. The transitions between bands are smeared by 0.1 eV, and their lifetimes, which would smooth peaks and dips, are left out.", "A reflectance is a flat surface's at normal incidence, and the colour is that of its mirror reflection in daylight. They and ε are means over polarisations. The film is free-standing and has that mean ε, and the sunlight is AM1.5G. The sphere is far smaller than the wavelength, and a value for a range is a mean over photon energy. The dip is the lowest clear local minimum from 390 to 750 nm, and its place is only rough.", "These are the figures of the magnetic order that is given, and can change much with that order. The plasma energy and colour can be far off if the moments are false. Correlation, which makes the electrons of a narrow f band heavier, is left out, so the real plasma energies are probably lower. Its magnetic order, with its orbitals, has less symmetry than the structure, and so adds to any difference between polarisations. Domains, or warmth, would average that part out. r²SCAN misplaces the f levels of uranium, so the transitions from or to them are unreliable.", "The lowest plasmon is taken as the first energy at which ε₁ rises through zero with an ε₂ under 2, or under 5 if that zero is sharp. The strongest peak of energy loss can lie far higher. Over 8 eV ε₁ often grazes zero, so the plasmon can be many eV wide, and another zero could have counted. Its energy hasn't been tested against measurement.", "The remaining notes are on the crystal's structure and ground state.", "A partly filled 5f shell has several states in r²SCAN, and a calculation can end in one that is up to 0.1 eV per atom above the lowest, with another gap and another ranking of the magnetic orders. In our tests, r²SCAN's volumes for metals with moments on uranium ran from 4% too small to 7% too large.", "DFT can miss strong correlation in the 5f bands of uranium, so the real states at the Fermi level may be quite different.", "Without a U, r²SCAN can turn an insulating oxide or halide with moments into a metal.", "r²SCAN can give a metal moments that are too large, or that the real one lacks, and can choose the wrong order."], "caution": "The crystal's structure or ground state is in some doubt; see the notes after the results.", "values": {"unscreened_plasma_energy_of_free_electrons_eV": 1.39, "polarisation_of_plasmon_and_onset": "across c", "lowest_plasmon_eV": 15.57, "interband_onset_eV": null, "reflectance_percent": {"450 nm": 31, "550 nm": 32, "633 nm": 35, "650 nm": 36}, "permittivity_at_633_nm": {"ε1": 4.8, "ε2": 8.6}, "dip_in_reflectance": {"wavelength_nm": 480, "reflectance_percent": 28}, "interband_ε2": {"0.5 eV": 13, "0.75 eV": 15, "1 eV": 10, "1.25 eV": 9.2, "1.5 eV": 16, "2 eV": 8.4, "3 eV": 8.2, "5 eV": 7.0}, "colour_CIELAB": {"L*": 63, "a*": 3, "b*": 2, "C*": 4}, "sunlight_absorbed_by_an_opaque_piece_percent": 63, "daylight_through_a_10_nm_film_percent": 48, "width_of_hyperbolic_range_eV": null, "absorption_of_a_small_sphere_in_water_um2_per_um3": {"400 to 700 nm": 13, "700 to 1350 nm": 5.6}, "mean_interband_ε2_from_800_to_2500_nm": 13}, "structure": {"cell": {"a": 3.922, "c": 12.698}, "sites": [["U", "4e", 0, 0, 0.3502], ["Sb", "2a", 0, 0, 0], ["O", "4d", 0, 0.5, 0.25]], "relaxed_in": "r²SCAN", "starting_structure": "a guess, made by putting other elements into another crystal's structure, and relaxing or resizing it with learned potentials"}, "ground_state": {"method": "r²SCAN", "program": "dft", "energy_above_hull_meV_per_atom": 0, "magnetic_order": "ferromagnetic"}, "notes_on_the_results": {"notes": ["The free electrons' plasma energy is 1.39 eV (1.7 across c and 0.5 along c). The plasmon is given for light polarised across c, where the crystal conducts best. That polarisation's ε₁ first rises through zero at 0.33 eV, but with an ε₂ of 15 that is too damped to count as a plasmon. The lowest zero that is sharp, or has little loss, is the plasmon at 15.57 eV.", "Up to 8 eV, the mean ε₂ of the transitions between bands has local peaks of 18 at 0.7 eV, 16 at 1.5 eV and 9.4 at 3.5 eV. For light polarised across c, the ε₂ of the transitions between bands is already over 1 at 0.3 eV, the lowest energy that is looked at, so no onset is given. A clear window, in which it stays under 1 just above the plasmon, is looked for only where the plasmon lies under 5 eV.", "At 633 nm, depending on the polarisation, the reflectance runs from 31 to 41%, a contrast of 9 points by the unrounded values.", "Between 0.5 and 5 eV, a small sphere of it in water absorbs with its most prominent peak at 4.24 eV, where its cross-section for each volume is 37 μm² per μm³ and ε is 1.7 + 6.5i for the polarisation that absorbs most. The sphere's plasmon needs ε₁ near −3.5 and a small ε₂.", "From 7.02 eV to 7.63 eV, ε₁ is negative for one polarisation and positive for another, and that is the widest of several such stretches. But to count as hyperbolic it has to be larger in size than ε₂ in both, and no such range is 0.05 eV wide. Within that stretch it comes nearest at 7.44 eV, where ε is 0.13 + 4.8i across c and −0.63 + 5.9i along c.", "The order of its spins splits polarisations that the structure makes alike, so its contrast between polarisations and any hyperbolic range may owe something to that order, and aren't given as values.", "The remaining notes are on the crystal's structure and ground state.", "The ground state's moments on uranium are the spins alone, without the orbital moments that spin–orbit coupling brings. The real moments on uranium, and their order, may be quite different, and in many such metals they vanish.", "A distortion to a lower symmetry strains the crystal by up to 0.6% and shifts atoms by up to 0.01 Å, which is averaged out in the structure that is given."]}, "run_times": {"this_property": ["r²SCAN single point with independent-particle optics (5 atoms, 972 k-points, 53 empty bands, k·p interpolation between the k-points, spin-polarised): 19 min on 16 vCPUs (Intel Xeon)."]}}